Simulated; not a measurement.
{"step": "CHC* → CH* + C*", "face": "NiSi₂(111)", "about": "Part of a network of reactions for the thermal atomic layer deposition of NiSi2 on itself. The slab was cut from the crystal at rev-vdW-DF2's lattice (a = 5.437 Å), and is 10.9 Å thick, with its lowest 50% of atoms held and Si outermost. In rev-vdW-DF2 it had the lowest surface energy of 18 endings of 9 low-index faces that aren't polar, each in its smallest cell, at chemical potentials midway between those of the film's equilibria with its two neighbouring solids. In rev-vdW-DF2's tests of this slab with Cl, CO and an adatom, a finer k-mesh than the energies' moved an energy of adsorption by up to 0.02 eV (2.5%), a wider cell (where the site was the same) by 0.009 eV (1.1%), and more held layers by 0.01 eV (1.2%), where the percentages are of those energies' mean size.", "method": "Plane-wave PAW DFT in our DFT code. rev-vdW-DF2 made the structures and vibrations, from starts that learned potentials proposed, and r²SCAN+rVV10, optB88-vdW and RPBE are single points on those structures. optB88-vdW is close kin to rev-vdW-DF2, so their agreement shows little, and RPBE has no dispersion, so it binds large fragments too weakly. A star marks what is adsorbed. Each fragment is alone in its cell on a clean face, where a film that grows is crowded and rough. Energies are electronic, with no zero-point energy unless they say so. The slab is Ni36Si72, with its lowest 54 atoms held, in a cell of 1.15 nm² by 27.5 Å, with a dipole correction. Its k-mesh is 2×2 shifted for structures and 3×3 shifted for energies, which are extrapolated from a Gaussian smearing of 0.2 eV. Each energy had a search for lower electronic states. rev-vdW-DF2's also tested for a magnet, and the other methods have spin only where it found one. Wavenumbers are with the slab held still, so by the reduced mass the stretch of a bond to one of its atoms is too low, by up to about half where that atom is much the lighter. Reactants and products are each at their lowest found, and apart, from runs that aren't among those timed here. Atoms count as bonded within 1.22 times the sum of their covalent radii plus 0.1 Å, and hollows of different stacking aren't told apart.", "search": "The learned potential PET-MAD began 18 scans and 40 guesses with the bonds half made, and refined the lowest, which it also tried at 24 other places. Another learned potential climbed from 32 copies of the lowest tops. DFT tried 2 of the lowest paths, and a lower one may exist. Moves between sites and conformers are taken to be faster than the step. One calculator jumped between all these structures, which is the likely cause of any warning on its trajectory's energy.", "known_errors": ["Against 15 barriers of small molecules on Ru, Rh, Ir and NiAl, derived from measurements (three are those of functionals that match molecular beams, one of them RPBE), the mean absolute error was 0.41 eV (46% of the mean size) in rev-vdW-DF2, 0.50 (55%) in r²SCAN+rVV10, 0.35 (39%) in optB88-vdW and 0.16 (18%) in RPBE. On average rev-vdW-DF2 put the 7 from the gas 0.56 eV (77%) too low, the 5 splittings on the surface 0.29 eV (31%) too low and the 3 recombinations 0.28 eV (22%) too high. In rev-vdW-DF2, 29 differences between them of over 0.2 eV (0.87 on average) were 58% off, and 86% had the right sign. So rev-vdW-DF2 missed our pass mark (0.2 eV and 25%, with differences under 50% off and 85% right in sign). RPBE met it. Trends between faces are barely tested. No measured case had a halogen, a precursor or a large ligand, or was on Mo or a silicide.", "A random 162 steps were searched again on PET-MAD alone, about three times as hard and from another seed. In rev-vdW-DF2 its top was over 0.1 eV lower (about 14% of a typical barrier) in 24, and that much higher in 11. Only 10 of the lower ones were converged saddles that lead to the products, and those were at most 0.5 eV lower.", "As a test of the program alone, VASP made r²SCAN+rVV10 single points on the same structures for 1099 steps of smaller fragments without spin. Its barriers differed from our DFT code's by a mean 0.004 eV (0.6% of their mean size), and by at most 0.03."], "outcome": "The top is a saddle that was converged on DFT's forces, with a negative curvature along its mode. DFT relaxations from its two sides gave the structures before and after it. Those could stop at 0.05 eV/Å, so either may be a shelf and no true minimum.", "top_above_the_reactants_eV": {"rev-vdW-DF2": 2.3, "r²SCAN+rVV10": 2.52, "optB88-vdW": 2.26, "RPBE": 2.41, "range": "0.26 eV, 11% of their mean size (0.26 eV without RPBE)"}, "reaction_energy_eV": {"rev-vdW-DF2": 1.32, "r²SCAN+rVV10": 1.73, "optB88-vdW": 1.17, "RPBE": 1.23, "range": "0.56 eV, 41% of their mean size (0.56 eV without RPBE)", "signs": "agree"}, "rates": {"about": "By transition-state theory, at kT/h over the highest in free energy of the top and the two sides, with no tunnelling, diffusion or count of equivalent paths. Where two fragments meet, a constant is per site, and is to be multiplied by both coverages. The adsorbate's atoms vibrate harmonically on a rigid slab, with imaginary modes and those under 50 cm⁻¹ raised to that, which understates the entropy of what is loosely bound.", "°C": [200, 300, 400], "forward": {"rev-vdW-DF2_zero_point_change_to_the_top_eV": -0.06, "rev-vdW-DF2_prefactor_over_the_top_at_300_°C_per_s": "4.6e+12", "log10_rate_constant_per_s": {"rev-vdW-DF2": [-11.3, -7.1, -4.1], "r²SCAN+rVV10": [-13.7, -9.0, -5.8], "optB88-vdW": [-10.9, -6.8, -3.8], "RPBE": [-12.4, -8.0, -4.9], "range": [2.8, 2.2, 2.0], "range_without_RPBE": [2.8, 2.2, 2.0]}}, "backward": {"rev-vdW-DF2_zero_point_change_to_the_top_eV": -0.02, "rev-vdW-DF2_prefactor_over_the_top_at_300_°C_per_s": "8.4e+12", "log10_rate_constant_per_s": {"rev-vdW-DF2": [2.7, 4.5, 5.8], "r²SCAN+rVV10": [4.7, 6.1, 7.2], "optB88-vdW": [1.5, 3.5, 5.0], "RPBE": [0.6, 2.8, 4.3], "range": [4.1, 3.3, 2.9], "range_without_RPBE": [3.2, 2.6, 2.2]}}}, "in_rev-vdW-DF2": {"apart": {"CHC*": "C to 1 Ni and 1 Si; C to 1 Si", "CH*": "C to 1 Ni and 2 Si", "C*": "C to 1 Ni and 3 Si"}, "along_the_path": {"before": {"eV_against_the_top_on_the_structures_mesh": -1.94, "parting_C1–C2_Å": 1.4, "bonded": "C to 1 Ni and 2 Si; C to 1 Si"}, "top": {"eV_against_the_top_on_the_structures_mesh": 0.0, "parting_C1–C2_Å": 1.95, "bonded": "C to 1 Ni and 3 Si; C to 1 Ni and 2 Si"}, "after": {"eV_against_the_top_on_the_structures_mesh": -0.97, "parting_C1–C2_Å": 2.79, "bonded": "C to 2 Ni and 3 Si; C to 1 Ni and 2 Si"}}, "at_the_top": {"bonds_to_the_slab_Å": {"C1–Si(s)": [1.88, 1.9, 2.31], "C1–Ni(s)": [1.93], "C2–Si(s)": [1.89, 1.91], "C2–Ni(s)": [2.13]}, "own_bonds_Å": {"C2–H3": 1.1}, "bader_charge_e": -2.79, "bader_charges_e": {"C1": -1.55, "C2": -1.32, "H3": 0.08}, "work_function_eV": {"clean": 4.74, "with_it": 4.58}, "d_band_centre_of_the_bonded_atoms_when_clean_eV": -2.67, "largest_move_of_a_slab_atom_Å": 1.04, "wavenumbers_cm-1": "339i 274 487 512 555 668 790 910 3000", "structure_Å": "C1 0.00 0.00 0.64; C2 1.77 -0.67 1.13; H3 1.39 -1.22 2.01; Si(s) -1.01 0.55 -1.36; Ni(s) 1.02 -0.67 -0.86; Si(s) -1.08 -1.51 0.21; Si(s) 1.47 1.16 0.78; Si(s) 2.95 -1.69 0.03"}}, "notes_on_the_results": {"doubts": ["The top moves an atom of the slab by 1.04 Å, so it doesn't simply lie on the face as that was cut."]}, "run_times": ["a search for a fragment's poses with the learned potential PET-MAD (111 atoms): 238 s on 16 vCPUs (AMD EPYC).", "a search for a step's saddles with the learned potential PET-MAD (111 atoms): 2,612 s on 16 vCPUs (AMD EPYC).", "rev-vdW-DF2 search for a saddle and its ends in our DFT code, with the learned potential PET-MAD choosing the steps (111 atoms): 664 s on 16 vCPUs (AMD EPYC).", "rev-vdW-DF2 relaxation of a slab in our DFT code (108 atoms): 33 s on 16 vCPUs (AMD EPYC).", "rev-vdW-DF2 single point on a slab in our DFT code, with a search for lower electronic states, 3 runs (108 to 111 atoms): 26 to 305 s each on 16 vCPUs (AMD EPYC).", "r²SCAN+rVV10 single point on a slab in our DFT code, with a search for lower electronic states, 2 runs (108 to 111 atoms): 128 to 181 s each on 16 vCPUs (AMD EPYC).", "optB88-vdW single point on a slab in our DFT code, with a search for lower electronic states, 2 runs (108 to 111 atoms): 47 to 51 s each on 16 vCPUs (AMD EPYC).", "RPBE single point on a slab in our DFT code, with a search for lower electronic states, 2 runs (108 to 111 atoms): 45 to 52 s each on 16 vCPUs (AMD EPYC).", "searches for saddles and their ends with a learned potential, and not DFT (111 atoms): 23 s on one shared H100.", "rev-vdW-DF2 force constants of an adsorbate by finite differences in our DFT code (111 atoms): 408 s on 16 vCPUs (Intel Xeon)."]}